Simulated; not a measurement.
{"formula": "Mn5Fe5C4", "space_group": "P1", "property": "magnetic ground state among collinear orders", "method": {"name": "r²SCAN", "program": "dft", "known_error": "On metals of V to Ni other than oxides and halides in our tests, it told rightly whether a magnet has a net moment or is an antiferromagnet in 82 of 96, made strong magnets' net moments 14% too large on average, and gave moments to 13 of 22 that have no magnetic order. Its competing phases and elements may have used any of our builds. Put on one zero, their energies agreed within 0.13 meV per atom in nine of ten, but about one magnetic run in fifty ended in another state."}, "notes": ["The moments are spins alone, and a site's is that within a sphere whose radius is about 0.4 of its atom's shortest bond.", "A label such as Mn1 counts that element's sites, in the structure's order.", "The polarisation is averaged over about 0.1 eV.", "Moments that are too large can reverse the polarisation's sign, as they do in iron.", "r²SCAN puts the magnetic metals Cr, Fe and Co too low in energy beside many of their compounds, so one that has been made can seem unstable, most of all where that element is among its competing phases.", "In our tests r²SCAN made most magnetic metals' net moments too large, a few by over half. A weak moment can be several times too large, and even a large one may not be real."], "caution": "Some of these results are doubtful; see the notes after them.", "values": {"magnetic_order": "ferromagnetic", "kind_of_order_is_decided_in_this_method": true, "net_moment_μB_per_formula_unit": 24.52, "magnetisation_T": 2.09, "site_moments_μB": {"Mn1": 2.76, "Mn2": 1.78, "Mn3": 1.6, "Mn4": 2.77, "Mn5": 2.87, "Fe1": 2.4, "Fe2": 2.44, "Fe3": 2.44, "Fe4": 2.42, "Fe5": 2.67, "C1": -0.21, "C2": -0.2, "C3": -0.19, "C4": -0.18}, "spin_polarisation_at_fermi_level_percent": 1, "list_of_orders": [{"order": "parallel spins", "energy_meV_per_magnetic_atom": 0}, {"order": "spins opposed in none of the Mn1–Mn3 pairs at 2.43 Å, all of the Mn3–Mn5 pairs at 2.44 Å, none of the Mn2–Mn4 pairs at 2.46 Å and all of the Fe2–Mn5 pairs at 2.53 Å", "energy_meV_per_magnetic_atom": 52}, {"order": "spins opposed in all of the Mn1–Mn3 pairs at 2.43 Å, none of the Mn3–Mn5 pairs at 2.44 Å, none of the Mn2–Mn4 pairs at 2.46 Å and none of the Fe2–Mn5 pairs at 2.53 Å", "energy_meV_per_magnetic_atom": 55}, {"order": "Fe opposed to Mn (spins opposed in none of the Mn1–Mn3 pairs at 2.43 Å, none of the Mn3–Mn5 pairs at 2.44 Å, none of the Mn2–Mn4 pairs at 2.46 Å and all of the Fe2–Mn5 pairs at 2.53 Å)", "energy_meV_per_magnetic_atom": 145}]}, "structure": {"cell": {"a": 4.835, "b": 5.046, "c": 6.081, "alpha": 97.47, "beta": 111.18, "gamma": 90.22}, "sites": [["Mn", "1a", 0, 0, 0], ["Mn", "1a", 0.046, 0.539, 0.4202], ["Mn", "1a", 0.1816, 0.0407, 0.4314], ["Mn", "1a", 0.2321, 0.5813, 0.857], ["Mn", "1a", 0.4375, 0.0876, 0.8629], ["Fe", "1a", 0.452, 0.3804, 0.2534], ["Fe", "1a", 0.5874, 0.871, 0.2396], ["Fe", "1a", 0.6466, 0.7062, 0.6227], ["Fe", "1a", 0.7793, 0.2011, 0.605], ["Fe", "1a", 0.7935, 0.497, -0.0089], ["C", "1a", 0.032, 0.8749, 0.6544], ["C", "1a", 0.1983, 0.7078, 0.2024], ["C", "1a", 0.4252, 0.3715, 0.6355], ["C", "1a", 0.8025, 0.2057, 0.2172]], "relaxed_in": "r²SCAN", "starting_structure": "a calculated one from the Materials Project"}, "ground_state": {"method": "r²SCAN", "program": "dft", "energy_above_hull_meV_per_atom": 122}, "notes_on_the_results": {"notes": ["By their coarse meshes of k-points, the list's energies can be several meV off.", "This is the lowest state found from 66 collinear starts. The list's distances and energies, per Mn or Fe atom, are from rougher runs with fewer k-points, on the structure relaxed from parallel spins. With the two compared states relaxed and with the full k-points, the best other state lies 24 meV per Mn or Fe atom higher. The list leaves out further states, from +59 up.", "The best other state, which lay at +52 meV per Mn or Fe atom in the rougher runs, has relaxed into a structure that differs from the ground state's by a strain of up to 7.0% and shifts of up to 0.23 Å. A start with parallel spins that is relaxed from there reaches no clearly lower form."]}}